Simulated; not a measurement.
{"material": "amorphous Ho₀.₉Ta₀.₁O₁.₆ on 4H-SiC", "family": "amorphous insulators on GaN and silicon carbide", "design": {"channel": "4H-SiC", "host": "Ho", "guest": "Ta", "share": 0.1, "nitrogen": 0}, "what": "one periodic stack of amorphous Ho₀.₉Ta₀.₁O₁.₆ and 4H-SiC(0001), with two interfaces", "formula": "Ho31Ta3C120H24O66Si120", "method": "Quenched from the melt with the learned potential PET-MAD, and partly relaxed in r²SCAN (our DFT code) with the channel's inner planes held. The barriers use this stack's line-up, HSE06 edges for the channel, and dielectric-dependent PBE0 edges for the vibrating glass. The channel is two mirrored halves, whose backs are capped with hydrogen and face each other across a gap.", "check_against_measurements": {"summary": "Barriers for holes were compared with 18 photoemission values from three groups, mostly of simple oxides on GaN. A change of insulator within one group's values was 0.63 eV off, against 1.03 eV for predicting no change, but among the metal oxides alone it was hardly better than predicting no change. Barriers for electrons failed the same check (1.6 eV off, no better than no change), and oxynitrides, the interface's own dipole and the other properties are unchecked.", "properties": {"barrier for holes": {"bar": "missed, with an error in a change of 0.63 eV, where 0.5 was allowed and predicting no change gives 1.03", "least_change_taken_as_resolved": "0.65 eV"}}, "failed": {"barrier for electrons": "an error in a change of 1.63 eV, against a bar of 0.50 and 1.60 for predicting no change"}}, "known_limit": "Against 12 measured cases on GaN and SiC, ten of this method's conduction edges were within about 0.8 eV, as often high as low. MgO's was about 3 eV too low, and that of an oxide of Al and Ti 1.5 eV too high. So a change in the barrier for electrons between insulators was no better than predicting none. Where our DFT code holds a lanthanide's 4f shell in the core, it uses pslibrary's PAW files with an added f projector. That projector was set by agreement with VASP, so a repeat in VASP isn't wholly independent.", "caveats": ["The learned potential treated Ho as Y. DFT has Ho with its 4f shell in the core, so the edges leave out any 4f levels.", "By our own rule, a cell is partly crystallised if its cations' strongest Bragg peak is over half a perfect crystal's. Glassy ones have 0.15 to 0.4 of it, and some lie between.", "The hybrid's gaps of these glasses can miss those of real films by about 2 eV either way. Silica's is 9.9 eV against a measured 8.9 (Afanas'ev and Stesmans, 2000), and MgO's barriers on GaN are 2.3 eV for holes and 0.1 for electrons, against a measured 1.2 and 2.8 (Supardan and colleagues, 2019)."], "caution": "Some of these results are doubtful; see the notes after them.", "quench_ps": 13.8, "partly_crystallised": false, "strongest_bragg_peak_of_the_cations": 0.384, "barriers_ev": {"electrons": -0.046, "holes": 2.684}, "r2scan_gap_at_one_k_point_ev": 1.965, "largest_force_left_ev_angstrom": 0.217, "structure_from_learned_potential": {"lattice_angstrom": [[9.228, 5.328, 0.0], [-9.228, 5.328, 0.0], [0.0, 0.0, 45.056]], "sites_fractional": [["Si", 0.9994, 0.5022, 0.6084], ["Si", 0.1699, 0.8415, 0.6075], ["Si", 0.0026, 0.0041, 0.6076], ["Si", 0.1682, 0.3381, 0.6101], ["Si", 0.3367, 0.6739, 0.6103], ["Si", 0.3368, 0.1753, 0.6066], ["Si", 0.5057, 0.505, 0.6077], ["Si", 0.6713, 0.8379, 0.6095], ["Si", 0.5027, 0.0053, 0.6086], ["Si", 0.6646, 0.3346, 0.6075], ["Si", 0.8383, 0.671, 0.6086], ["Si", 0.8363, 0.1739, 0.6077], ["C", 0.1684, 0.671, 0.5954], ["C", 0.3364, 0.0066, 0.5941], ["C", 0.1682, 0.1717, 0.5943], ["C", 0.3366, 0.5053, 0.5957], ["C", 0.5034, 0.8372, 0.5953], ["C", 0.5023, 0.3384, 0.5931], ["C", 0.6713, 0.6719, 0.5947], ["C", 0.8353, 0.0047, 0.5947], ["C", 0.6685, 0.1706, 0.594], ["C", 0.833, 0.502, 0.5944], ["C", 0.0018, 0.837, 0.5938], ["C", 0.0033, 0.3384, 0.5943], ["Si", 0.1671, 0.6672, 0.5529], ["Si", 0.3338, 0.001, 0.5522], ["Si", 0.1667, 0.1677, 0.5524], ["Si", 0.3337, 0.501, 0.5531], ["Si", 0.5005, 0.8336, 0.553], ["Si", 0.5004, 0.3342, 0.5517], ["Si", 0.6674, 0.6677, 0.5526], ["Si", 0.8332, 0.0006, 0.5526], ["Si", 0.6669, 0.1672, 0.5523], ["Si", 0.8332, 0.5003, 0.5525], ["Si", 0.0, 0.8337, 0.5522], ["Si", 0.0008, 0.3343, 0.5525], ["C", 0.1667, 0.5, 0.5385], ["C", 0.3333, 0.8333, 0.5385], ["C", 0.1667, 1.0, 0.5385], ["C", 0.3333, 0.3333, 0.5385], ["C", 0.5, 0.6667, 0.5385], ["C", 0.5, 0.1667, 0.5385], ["C", 0.6667, 0.5, 0.5385], ["C", 0.8333, 0.8333, 0.5385], ["C", 0.6667, 1.0, 0.5385], ["C", 0.8333, 0.3333, 0.5385], ["C", 0.0, 0.6667, 0.5385], ["C", 0.0, 0.1667, 0.5385], ["Si", 0.1667, 0.5, 0.4965], ["Si", 0.3333, 0.8333, 0.4965], ["Si", 0.1667, 1.0, 0.4965], ["Si", 0.3333, 0.3333, 0.4965], ["Si", 0.5, 0.6667, 0.4965], ["Si", 0.5, 0.1667, 0.4965], ["Si", 0.6667, 0.5, 0.4965], ["Si", 0.8333, 0.8333, 0.4965], ["Si", 0.6667, 1.0, 0.4965], ["Si", 0.8333, 0.3333, 0.4965], ["Si", 0.0, 0.6667, 0.4965], ["Si", 0.0, 0.1667, 0.4965], ["C", 0.1667, 0.6667, 0.4825], ["C", 0.3333, 0.0, 0.4825], ["C", 0.1667, 0.1667, 0.4825], ["C", 0.3333, 0.5, 0.4825], ["C", 0.5, 0.8333, 0.4825], ["C", 0.5, 0.3333, 0.4825], ["C", 0.6667, 0.6667, 0.4825], ["C", 0.8333, 0.0, 0.4825], ["C", 0.6667, 0.1667, 0.4825], ["C", 0.8333, 0.5, 0.4825], ["C", 0.0, 0.8333, 0.4825], ["C", 0.0, 0.3333, 0.4825], ["Si", 0.1667, 0.6667, 0.4406], ["Si", 0.3333, 0.0, 0.4406], ["Si", 0.1667, 0.1667, 0.4406], ["Si", 0.3333, 0.5, 0.4406], ["Si", 0.5, 0.8333, 0.4406], ["Si", 0.5, 0.3333, 0.4406], ["Si", 0.6667, 0.6667, 0.4406], ["Si", 0.8333, 0.0, 0.4406], ["Si", 0.6667, 0.1667, 0.4406], ["Si", 0.8333, 0.5, 0.4406], ["Si", 0.0, 0.8333, 0.4406], ["Si", 0.0, 0.3333, 0.4406], ["C", 1.0, 0.5, 0.4267], ["C", 0.1667, 0.8333, 0.4267], ["C", 0.0, 0.0, 0.4267], ["C", 0.1667, 0.3333, 0.4267], ["C", 0.3333, 0.6667, 0.4267], ["C", 0.3333, 0.1667, 0.4267], ["C", 0.5, 0.5, 0.4267], ["C", 0.6667, 0.8333, 0.4267], ["C", 0.5, 1.0, 0.4267], ["C", 0.6667, 0.3333, 0.4267], ["C", 0.8333, 0.6667, 0.4267], ["C", 0.8333, 0.1667, 0.4267], ["Si", 1.0, 0.5, 0.3847], ["Si", 0.1667, 0.8333, 0.3847], ["Si", 0.0, 0.0, 0.3847], ["Si", 0.1667, 0.3333, 0.3847], ["Si", 0.3333, 0.6667, 0.3847], ["Si", 0.3333, 0.1667, 0.3847], ["Si", 0.5, 0.5, 0.3847], ["Si", 0.6667, 0.8333, 0.3847], ["Si", 0.5, 1.0, 0.3847], ["Si", 0.6667, 0.3333, 0.3847], ["Si", 0.8333, 0.6667, 0.3847], ["Si", 0.8333, 0.1667, 0.3847], ["C", 0.1667, 0.6667, 0.3707], ["C", 0.3333, 0.0, 0.3707], ["C", 0.1667, 0.1667, 0.3707], ["C", 0.3333, 0.5, 0.3707], ["C", 0.5, 0.8333, 0.3707], ["C", 0.5, 0.3333, 0.3707], ["C", 0.6667, 0.6667, 0.3707], ["C", 0.8333, 0.0, 0.3707], ["C", 0.6667, 0.1667, 0.3707], ["C", 0.8333, 0.5, 0.3707], ["C", 0.0, 0.8333, 0.3707], ["C", 0.0, 0.3333, 0.3707], ["H", 0.1667, 0.6667, 0.347], ["H", 0.3333, 0.0, 0.347], ["H", 0.1667, 0.1667, 0.347], ["H", 0.3333, 0.5, 0.347], ["H", 0.5, 0.8333, 0.347], ["H", 0.5, 0.3333, 0.347], ["H", 0.6667, 0.6667, 0.347], ["H", 0.8333, 0.0, 0.347], ["H", 0.6667, 0.1667, 0.347], ["H", 0.8333, 0.5, 0.347], ["H", 0.0, 0.8333, 0.347], ["H", 0.0, 0.3333, 0.347], ["Si", 0.9944, 0.4921, 0.9999], ["Si", 0.1636, 0.8269, 0.9997], ["Si", 0.9969, 0.0023, 0.9989], ["Si", 0.1631, 0.3313, 0.0002], ["Si", 0.3256, 0.6624, 0.9984], ["Si", 0.3316, 0.1654, 0.9997], ["Si", 0.498, 0.5001, 0.0007], ["Si", 0.6646, 0.8273, 0.9985], ["Si", 0.4963, 0.0004, 0.9995], ["Si", 0.6659, 0.3354, 0.9993], ["Si", 0.836, 0.6665, 0.9983], ["Si", 0.8204, 0.1595, 0.0003], ["C", 0.1623, 0.6618, 0.014], ["C", 0.3291, 0.9975, 0.0133], ["C", 0.1655, 0.1658, 0.0136], ["C", 0.33, 0.4991, 0.0134], ["C", 0.497, 0.8308, 0.0121], ["C", 0.4968, 0.3322, 0.0136], ["C", 0.6671, 0.6643, 0.0135], ["C", 0.8285, 0.9957, 0.0133], ["C", 0.6601, 0.1662, 0.0144], ["C", 0.8323, 0.5, 0.0137], ["C", 0.9998, 0.835, 0.0127], ["C", 0.9941, 0.3258, 0.0139], ["Si", 0.166, 0.6659, 0.0557], ["Si", 0.3326, 0.9997, 0.0556], ["Si", 0.1664, 0.1664, 0.0557], ["Si", 0.3327, 0.5002, 0.0557], ["Si", 0.4996, 0.8329, 0.055], ["Si", 0.4995, 0.3331, 0.0557], ["Si", 0.6672, 0.6665, 0.0555], ["Si", 0.8324, 0.9989, 0.0555], ["Si", 0.6655, 0.1667, 0.0559], ["Si", 0.8331, 0.5002, 0.0555], ["Si", 0.9999, 0.8336, 0.0553], ["Si", 0.9989, 0.3319, 0.0558], ["C", 0.1667, 0.5, 0.0697], ["C", 0.3333, 0.8333, 0.0697], ["C", 0.1667, 1.0, 0.0697], ["C", 0.3333, 0.3333, 0.0697], ["C", 0.5, 0.6667, 0.0697], ["C", 0.5, 0.1667, 0.0697], ["C", 0.6667, 0.5, 0.0697], ["C", 0.8333, 0.8333, 0.0697], ["C", 0.6667, 1.0, 0.0697], ["C", 0.8333, 0.3333, 0.0697], ["C", 0.0, 0.6667, 0.0697], ["C", 0.0, 0.1667, 0.0697], ["Si", 0.1667, 0.5, 0.1118], ["Si", 0.3333, 0.8333, 0.1118], ["Si", 0.1667, 1.0, 0.1118], ["Si", 0.3333, 0.3333, 0.1118], ["Si", 0.5, 0.6667, 0.1118], ["Si", 0.5, 0.1667, 0.1118], ["Si", 0.6667, 0.5, 0.1118], ["Si", 0.8333, 0.8333, 0.1118], ["Si", 0.6667, 1.0, 0.1118], ["Si", 0.8333, 0.3333, 0.1118], ["Si", 0.0, 0.6667, 0.1118], ["Si", 0.0, 0.1667, 0.1118], ["C", 0.1667, 0.6667, 0.1258], ["C", 0.3333, 0.0, 0.1258], ["C", 0.1667, 0.1667, 0.1258], ["C", 0.3333, 0.5, 0.1258], ["C", 0.5, 0.8333, 0.1258], ["C", 0.5, 0.3333, 0.1258], ["C", 0.6667, 0.6667, 0.1258], ["C", 0.8333, 0.0, 0.1258], ["C", 0.6667, 0.1667, 0.1258], ["C", 0.8333, 0.5, 0.1258], ["C", 0.0, 0.8333, 0.1258], ["C", 0.0, 0.3333, 0.1258], ["Si", 0.1667, 0.6667, 0.1677], ["Si", 0.3333, 0.0, 0.1677], ["Si", 0.1667, 0.1667, 0.1677], ["Si", 0.3333, 0.5, 0.1677], ["Si", 0.5, 0.8333, 0.1677], ["Si", 0.5, 0.3333, 0.1677], ["Si", 0.6667, 0.6667, 0.1677], ["Si", 0.8333, 0.0, 0.1677], ["Si", 0.6667, 0.1667, 0.1677], ["Si", 0.8333, 0.5, 0.1677], ["Si", 0.0, 0.8333, 0.1677], ["Si", 0.0, 0.3333, 0.1677], ["C", 1.0, 0.5, 0.1815], ["C", 0.1667, 0.8333, 0.1815], ["C", 0.0, 0.0, 0.1815], ["C", 0.1667, 0.3333, 0.1815], ["C", 0.3333, 0.6667, 0.1815], ["C", 0.3333, 0.1667, 0.1815], ["C", 0.5, 0.5, 0.1815], ["C", 0.6667, 0.8333, 0.1815], ["C", 0.5, 1.0, 0.1815], ["C", 0.6667, 0.3333, 0.1815], ["C", 0.8333, 0.6667, 0.1815], ["C", 0.8333, 0.1667, 0.1815], ["Si", 1.0, 0.5, 0.2235], ["Si", 0.1667, 0.8333, 0.2235], ["Si", 0.0, 0.0, 0.2235], ["Si", 0.1667, 0.3333, 0.2235], ["Si", 0.3333, 0.6667, 0.2235], ["Si", 0.3333, 0.1667, 0.2235], ["Si", 0.5, 0.5, 0.2235], ["Si", 0.6667, 0.8333, 0.2235], ["Si", 0.5, 1.0, 0.2235], ["Si", 0.6667, 0.3333, 0.2235], ["Si", 0.8333, 0.6667, 0.2235], ["Si", 0.8333, 0.1667, 0.2235], ["C", 0.1667, 0.6667, 0.2375], ["C", 0.3333, 0.0, 0.2375], ["C", 0.1667, 0.1667, 0.2375], ["C", 0.3333, 0.5, 0.2375], ["C", 0.5, 0.8333, 0.2375], ["C", 0.5, 0.3333, 0.2375], ["C", 0.6667, 0.6667, 0.2375], ["C", 0.8333, 0.0, 0.2375], ["C", 0.6667, 0.1667, 0.2375], ["C", 0.8333, 0.5, 0.2375], ["C", 0.0, 0.8333, 0.2375], ["C", 0.0, 0.3333, 0.2375], ["H", 0.1667, 0.6667, 0.2613], ["H", 0.3333, 0.0, 0.2613], ["H", 0.1667, 0.1667, 0.2613], ["H", 0.3333, 0.5, 0.2613], ["H", 0.5, 0.8333, 0.2613], ["H", 0.5, 0.3333, 0.2613], ["H", 0.6667, 0.6667, 0.2613], ["H", 0.8333, 0.0, 0.2613], ["H", 0.6667, 0.1667, 0.2613], ["H", 0.8333, 0.5, 0.2613], ["H", 0.0, 0.8333, 0.2613], ["H", 0.0, 0.3333, 0.2613], ["O", 0.3955, 0.7064, 0.7096], ["O", 0.8448, 0.6741, 0.9619], ["O", 0.3376, 0.683, 0.6468], ["Ho", 0.7035, 0.9673, 0.8742], ["Ho", 0.3384, 0.346, 0.934], ["O", 0.6776, 0.4423, 0.6942], ["O", 0.6554, 0.1127, 0.7919], ["O", 0.2733, 0.9102, 0.771], ["O", 0.8463, 0.1549, 0.8447], ["O", 0.9516, 0.9335, 0.7849], ["O", 0.9925, 0.4767, 0.9644], ["O", 0.6618, 0.3398, 0.9636], ["O", 0.3317, 0.1646, 0.9619], ["Ho", 0.8235, 0.0428, 0.8035], ["O", 0.4117, 0.1636, 0.697], ["O", 0.1657, 0.3286, 0.9633], ["O", 0.724, 0.8493, 0.7065], ["O", 0.5171, 0.2135, 0.8351], ["Ho", 0.3849, 0.1018, 0.7448], ["Ho", 0.2613, 0.5124, 0.6801], ["O", 0.5168, 0.9811, 0.7376], ["Ho", 0.4524, 0.9096, 0.6858], ["Ta", 0.4946, 0.3375, 0.6737], ["O", 0.8391, 0.1847, 0.6441], ["O", 0.7057, 0.1094, 0.6973], ["Ho", 0.6703, 0.6269, 0.9329], ["O", 0.7936, 0.1438, 0.9646], ["O", 0.2315, 0.8715, 0.7036], ["Ho", 0.5395, 0.185, 0.931], ["Ta", 0.6556, 0.2912, 0.8054], ["O", 0.9647, 0.7571, 0.829], ["Ho", 0.7677, 0.722, 0.8062], ["Ho", 0.3343, 0.9089, 0.8763], ["Ho", 0.6978, 0.6699, 0.6779], ["O", 0.0368, 0.0509, 0.7038], ["O", 0.312, 0.2044, 0.7785], ["O", 0.3066, 0.7217, 0.9012], ["O", 0.3264, 0.1031, 0.9026], ["O", 0.0073, 0.0068, 0.644], ["O", 0.9408, 0.0631, 0.8969], ["O", 0.4876, 0.8433, 0.8492], ["Ho", 0.5587, 0.7696, 0.7451], ["O", 0.5569, 0.0203, 0.9019], ["O", 0.4891, 0.0037, 0.9629], ["Ho", 0.201, 0.7026, 0.7413], ["O", 0.6387, 0.4621, 0.794], ["O", 0.6131, 0.2659, 0.7578], ["Ho", 0.0387, 0.6856, 0.6756], ["O", 0.5384, 0.399, 0.9083], ["Ho", 0.4409, 0.8722, 0.8028], ["Ho", 0.1057, 0.6162, 0.9294], ["O", 0.5242, 0.5016, 0.6442], ["O", 0.5911, 0.7391, 0.9007], ["O", 0.6955, 0.668, 0.755], ["Ta", 0.7138, 0.1516, 0.7403], ["O", 0.1705, 0.8567, 0.6438], ["O", 0.251, 0.8529, 0.8297], ["O", 0.85, 0.6749, 0.6451], ["O", 0.1679, 0.3432, 0.6459], ["Ho", 0.8547, 0.0305, 0.6743], ["O", 0.0031, 0.0211, 0.9622], ["O", 0.5005, 0.009, 0.6441], ["O", 0.1665, 0.5236, 0.8432], ["O", 0.3481, 0.6711, 0.773], ["O", 0.0924, 0.5466, 0.7015], ["O", 0.9847, 0.4981, 0.6448], ["Ho", 0.0529, 0.6166, 0.8177], ["O", 0.4163, 0.4311, 0.6956], ["O", 0.267, 0.3766, 0.8894], ["O", 0.1627, 0.8157, 0.9629], ["Ho", 0.8157, 0.3338, 0.6761], ["O", 0.3133, 0.6597, 0.9617], ["Ho", 0.3855, 0.6142, 0.8677], ["Ho", 0.1864, 0.031, 0.6747], ["O", 0.3466, 0.1981, 0.6434], ["O", 0.1717, 0.0999, 0.8454], ["Ho", 0.9071, 0.8926, 0.7366], ["Ho", 0.4943, 0.8299, 0.936], ["Ho", 0.992, 0.9168, 0.8674], ["O", 0.6581, 0.8083, 0.962], ["O", 0.0015, 0.3916, 0.9063], ["Ho", 0.4167, 0.4288, 0.7907], ["O", 0.8964, 0.7083, 0.709], ["O", 0.8281, 0.0731, 0.7518], ["O", 0.8397, 0.404, 0.8187], ["O", 0.7959, 0.8743, 0.842], ["Ho", 0.966, 0.2108, 0.9367], ["Ho", 0.3875, 0.2793, 0.8661], ["Ho", 0.1655, 0.9818, 0.8046], ["O", 0.8383, 0.3434, 0.7268], ["Ho", 0.1417, 0.967, 0.9363], ["O", 0.495, 0.5039, 0.9637], ["Ho", 0.7886, 0.5183, 0.7436], ["Ho", 0.0461, 0.3149, 0.8667], ["O", 0.9971, 0.6175, 0.7686], ["O", 0.4342, 0.471, 0.8356], ["O", 0.0833, 0.8137, 0.8986], ["O", 0.6867, 0.8383, 0.6462], ["O", 0.6328, 0.837, 0.7921], ["O", 0.6476, 0.3261, 0.6442]]}, "structure_after_r2scan": {"lattice_angstrom": [[9.228, 5.328, 0.0], [-9.228, 5.328, 0.0], [0.0, 0.0, 45.056]], "sites_fractional": [["Si", 0.9983, 0.4999, 0.6088], ["Si", 0.1688, 0.8383, 0.6081], ["Si", 0.004, 0.0026, 0.6078], ["Si", 0.1687, 0.3363, 0.6102], ["Si", 0.337, 0.6722, 0.6107], ["Si", 0.337, 0.1733, 0.6069], ["Si", 0.5063, 0.5027, 0.6074], ["Si", 0.6702, 0.8347, 0.61], ["Si", 0.502, 0.0033, 0.6095], ["Si", 0.6644, 0.3323, 0.6077], ["Si", 0.8378, 0.6693, 0.6093], ["Si", 0.8366, 0.171, 0.608], ["C", 0.1681, 0.6687, 0.5959], ["C", 0.3359, 0.0041, 0.5946], ["C", 0.1689, 0.1705, 0.5945], ["C", 0.3371, 0.5041, 0.5961], ["C", 0.5033, 0.8359, 0.5959], ["C", 0.5023, 0.336, 0.5932], ["C", 0.6715, 0.6706, 0.5949], ["C", 0.8352, 0.0021, 0.5952], ["C", 0.6685, 0.1683, 0.5945], ["C", 0.8327, 0.5007, 0.5949], ["C", 0.0015, 0.8349, 0.5941], ["C", 0.0031, 0.3366, 0.5947], ["Si", 0.167, 0.6667, 0.5531], ["Si", 0.3337, 0.0006, 0.5525], ["Si", 0.1669, 0.1675, 0.5525], ["Si", 0.3337, 0.5009, 0.5532], ["Si", 0.5006, 0.8334, 0.5532], ["Si", 0.5003, 0.3336, 0.5518], ["Si", 0.6677, 0.6677, 0.5527], ["Si", 0.8332, 1.0, 0.5527], ["Si", 0.6669, 0.1668, 0.5525], ["Si", 0.833, 0.5, 0.5526], ["Si", 0.9999, 0.8332, 0.5524], ["Si", 0.0007, 0.334, 0.5527], ["C", 0.1667, 0.5, 0.5385], ["C", 0.3333, 0.8333, 0.5385], ["C", 0.1667, 1.0, 0.5385], ["C", 0.3333, 0.3333, 0.5385], ["C", 0.5, 0.6667, 0.5385], ["C", 0.5, 0.1667, 0.5385], ["C", 0.6667, 0.5, 0.5385], ["C", 0.8333, 0.8333, 0.5385], ["C", 0.6667, 1.0, 0.5385], ["C", 0.8333, 0.3333, 0.5385], ["C", 0.0, 0.6667, 0.5385], ["C", 0.0, 0.1667, 0.5385], ["Si", 0.1667, 0.5, 0.4965], ["Si", 0.3333, 0.8333, 0.4965], ["Si", 0.1667, 1.0, 0.4965], ["Si", 0.3333, 0.3333, 0.4965], ["Si", 0.5, 0.6667, 0.4965], ["Si", 0.5, 0.1667, 0.4965], ["Si", 0.6667, 0.5, 0.4965], ["Si", 0.8333, 0.8333, 0.4965], ["Si", 0.6667, 1.0, 0.4965], ["Si", 0.8333, 0.3333, 0.4965], ["Si", 0.0, 0.6667, 0.4965], ["Si", 0.0, 0.1667, 0.4965], ["C", 0.1667, 0.6667, 0.4825], ["C", 0.3333, 0.0, 0.4825], ["C", 0.1667, 0.1667, 0.4825], ["C", 0.3333, 0.5, 0.4825], ["C", 0.5, 0.8333, 0.4825], ["C", 0.5, 0.3333, 0.4825], ["C", 0.6667, 0.6667, 0.4825], ["C", 0.8333, 0.0, 0.4825], ["C", 0.6667, 0.1667, 0.4825], ["C", 0.8333, 0.5, 0.4825], ["C", 0.0, 0.8333, 0.4825], ["C", 0.0, 0.3333, 0.4825], ["Si", 0.1667, 0.6667, 0.4406], ["Si", 0.3333, 0.0, 0.4406], ["Si", 0.1667, 0.1667, 0.4406], ["Si", 0.3333, 0.5, 0.4406], ["Si", 0.5, 0.8333, 0.4406], ["Si", 0.5, 0.3333, 0.4406], ["Si", 0.6667, 0.6667, 0.4406], ["Si", 0.8333, 0.0, 0.4406], ["Si", 0.6667, 0.1667, 0.4406], ["Si", 0.8333, 0.5, 0.4406], ["Si", 0.0, 0.8333, 0.4406], ["Si", 0.0, 0.3333, 0.4406], ["C", 1.0, 0.5, 0.4267], ["C", 0.1667, 0.8333, 0.4267], ["C", 0.0, 0.0, 0.4267], ["C", 0.1667, 0.3333, 0.4267], ["C", 0.3333, 0.6667, 0.4267], ["C", 0.3333, 0.1667, 0.4267], ["C", 0.5, 0.5, 0.4267], ["C", 0.6667, 0.8333, 0.4267], ["C", 0.5, 1.0, 0.4267], ["C", 0.6667, 0.3333, 0.4267], ["C", 0.8333, 0.6667, 0.4267], ["C", 0.8333, 0.1667, 0.4267], ["Si", 1.0, 0.5, 0.3847], ["Si", 0.1667, 0.8333, 0.3847], ["Si", 0.0, 0.0, 0.3847], ["Si", 0.1667, 0.3333, 0.3847], ["Si", 0.3333, 0.6667, 0.3847], ["Si", 0.3333, 0.1667, 0.3847], ["Si", 0.5, 0.5, 0.3847], ["Si", 0.6667, 0.8333, 0.3847], ["Si", 0.5, 1.0, 0.3847], ["Si", 0.6667, 0.3333, 0.3847], ["Si", 0.8333, 0.6667, 0.3847], ["Si", 0.8333, 0.1667, 0.3847], ["C", 0.1667, 0.6667, 0.3707], ["C", 0.3333, 0.0, 0.3707], ["C", 0.1667, 0.1667, 0.3707], ["C", 0.3333, 0.5, 0.3707], ["C", 0.5, 0.8333, 0.3707], ["C", 0.5, 0.3333, 0.3707], ["C", 0.6667, 0.6667, 0.3707], ["C", 0.8333, 0.0, 0.3707], ["C", 0.6667, 0.1667, 0.3707], ["C", 0.8333, 0.5, 0.3707], ["C", 0.0, 0.8333, 0.3707], ["C", 0.0, 0.3333, 0.3707], ["H", 0.1667, 0.6667, 0.347], ["H", 0.3333, 0.0, 0.347], ["H", 0.1667, 0.1667, 0.347], ["H", 0.3333, 0.5, 0.347], ["H", 0.5, 0.8333, 0.347], ["H", 0.5, 0.3333, 0.347], ["H", 0.6667, 0.6667, 0.347], ["H", 0.8333, 0.0, 0.347], ["H", 0.6667, 0.1667, 0.347], ["H", 0.8333, 0.5, 0.347], ["H", 0.0, 0.8333, 0.347], ["H", 0.0, 0.3333, 0.347], ["Si", 0.9948, 0.4929, 1.0], ["Si", 0.1638, 0.8255, 0.9996], ["Si", 0.9989, 0.0002, 0.9991], ["Si", 0.1632, 0.3296, 0.9998], ["Si", 0.326, 0.6617, 0.9987], ["Si", 0.3316, 0.1635, 0.9995], ["Si", 0.4972, 0.4982, 0.0007], ["Si", 0.6654, 0.8259, 0.9987], ["Si", 0.4972, 0.9982, 0.9994], ["Si", 0.6655, 0.3338, 0.9992], ["Si", 0.8359, 0.6651, 0.9987], ["Si", 0.8234, 0.1602, 0.9999], ["C", 0.1629, 0.6614, 0.0141], ["C", 0.33, 0.9962, 0.013], ["C", 0.1662, 0.165, 0.0135], ["C", 0.3298, 0.4978, 0.0132], ["C", 0.4977, 0.8296, 0.0121], ["C", 0.4965, 0.3308, 0.0134], ["C", 0.6664, 0.6625, 0.0136], ["C", 0.8299, 0.9953, 0.013], ["C", 0.6616, 0.1648, 0.0139], ["C", 0.8317, 0.4983, 0.0138], ["C", 0.0002, 0.8332, 0.0129], ["C", 0.9954, 0.3263, 0.0136], ["Si", 0.166, 0.6658, 0.0557], ["Si", 0.3326, 0.9994, 0.0555], ["Si", 0.1667, 0.1663, 0.0556], ["Si", 0.3324, 0.4997, 0.0556], ["Si", 0.4996, 0.8327, 0.0551], ["Si", 0.4993, 0.3327, 0.0556], ["Si", 0.667, 0.6659, 0.0556], ["Si", 0.8326, 0.9989, 0.0553], ["Si", 0.6658, 0.1665, 0.0557], ["Si", 0.8329, 0.4998, 0.0555], ["Si", 1.0, 0.8333, 0.0553], ["Si", 0.999, 0.3318, 0.0556], ["C", 0.1667, 0.5, 0.0697], ["C", 0.3333, 0.8333, 0.0697], ["C", 0.1667, 1.0, 0.0697], ["C", 0.3333, 0.3333, 0.0697], ["C", 0.5, 0.6667, 0.0697], ["C", 0.5, 0.1667, 0.0697], ["C", 0.6667, 0.5, 0.0697], ["C", 0.8333, 0.8333, 0.0697], ["C", 0.6667, 1.0, 0.0697], ["C", 0.8333, 0.3333, 0.0697], ["C", 0.0, 0.6667, 0.0697], ["C", 0.0, 0.1667, 0.0697], ["Si", 0.1667, 0.5, 0.1118], ["Si", 0.3333, 0.8333, 0.1118], ["Si", 0.1667, 1.0, 0.1118], ["Si", 0.3333, 0.3333, 0.1118], ["Si", 0.5, 0.6667, 0.1118], ["Si", 0.5, 0.1667, 0.1118], ["Si", 0.6667, 0.5, 0.1118], ["Si", 0.8333, 0.8333, 0.1118], ["Si", 0.6667, 1.0, 0.1118], ["Si", 0.8333, 0.3333, 0.1118], ["Si", 0.0, 0.6667, 0.1118], ["Si", 0.0, 0.1667, 0.1118], ["C", 0.1667, 0.6667, 0.1258], ["C", 0.3333, 0.0, 0.1258], ["C", 0.1667, 0.1667, 0.1258], ["C", 0.3333, 0.5, 0.1258], ["C", 0.5, 0.8333, 0.1258], ["C", 0.5, 0.3333, 0.1258], ["C", 0.6667, 0.6667, 0.1258], ["C", 0.8333, 0.0, 0.1258], ["C", 0.6667, 0.1667, 0.1258], ["C", 0.8333, 0.5, 0.1258], ["C", 0.0, 0.8333, 0.1258], ["C", 0.0, 0.3333, 0.1258], ["Si", 0.1667, 0.6667, 0.1677], ["Si", 0.3333, 0.0, 0.1677], ["Si", 0.1667, 0.1667, 0.1677], ["Si", 0.3333, 0.5, 0.1677], ["Si", 0.5, 0.8333, 0.1677], ["Si", 0.5, 0.3333, 0.1677], ["Si", 0.6667, 0.6667, 0.1677], ["Si", 0.8333, 0.0, 0.1677], ["Si", 0.6667, 0.1667, 0.1677], ["Si", 0.8333, 0.5, 0.1677], ["Si", 0.0, 0.8333, 0.1677], ["Si", 0.0, 0.3333, 0.1677], ["C", 1.0, 0.5, 0.1815], ["C", 0.1667, 0.8333, 0.1815], ["C", 0.0, 0.0, 0.1815], ["C", 0.1667, 0.3333, 0.1815], ["C", 0.3333, 0.6667, 0.1815], ["C", 0.3333, 0.1667, 0.1815], ["C", 0.5, 0.5, 0.1815], ["C", 0.6667, 0.8333, 0.1815], ["C", 0.5, 1.0, 0.1815], ["C", 0.6667, 0.3333, 0.1815], ["C", 0.8333, 0.6667, 0.1815], ["C", 0.8333, 0.1667, 0.1815], ["Si", 1.0, 0.5, 0.2235], ["Si", 0.1667, 0.8333, 0.2235], ["Si", 0.0, 0.0, 0.2235], ["Si", 0.1667, 0.3333, 0.2235], ["Si", 0.3333, 0.6667, 0.2235], ["Si", 0.3333, 0.1667, 0.2235], ["Si", 0.5, 0.5, 0.2235], ["Si", 0.6667, 0.8333, 0.2235], ["Si", 0.5, 1.0, 0.2235], ["Si", 0.6667, 0.3333, 0.2235], ["Si", 0.8333, 0.6667, 0.2235], ["Si", 0.8333, 0.1667, 0.2235], ["C", 0.1667, 0.6667, 0.2375], ["C", 0.3333, 0.0, 0.2375], ["C", 0.1667, 0.1667, 0.2375], ["C", 0.3333, 0.5, 0.2375], ["C", 0.5, 0.8333, 0.2375], ["C", 0.5, 0.3333, 0.2375], ["C", 0.6667, 0.6667, 0.2375], ["C", 0.8333, 0.0, 0.2375], ["C", 0.6667, 0.1667, 0.2375], ["C", 0.8333, 0.5, 0.2375], ["C", 0.0, 0.8333, 0.2375], ["C", 0.0, 0.3333, 0.2375], ["H", 0.1667, 0.6667, 0.2613], ["H", 0.3333, 0.0, 0.2613], ["H", 0.1667, 0.1667, 0.2613], ["H", 0.3333, 0.5, 0.2613], ["H", 0.5, 0.8333, 0.2613], ["H", 0.5, 0.3333, 0.2613], ["H", 0.6667, 0.6667, 0.2613], ["H", 0.8333, 0.0, 0.2613], ["H", 0.6667, 0.1667, 0.2613], ["H", 0.8333, 0.5, 0.2613], ["H", 0.0, 0.8333, 0.2613], ["H", 0.0, 0.3333, 0.2613], ["O", 0.3853, 0.6922, 0.711], ["O", 0.8437, 0.6729, 0.9624], ["O", 0.3404, 0.6819, 0.6478], ["Ho", 0.716, 0.9474, 0.8753], ["Ho", 0.3416, 0.34, 0.934], ["O", 0.6817, 0.4329, 0.6945], ["O", 0.6716, 0.0946, 0.795], ["O", 0.2729, 0.8969, 0.7695], ["O", 0.8685, 0.1303, 0.8463], ["O", 0.9551, 0.9096, 0.7845], ["O", 0.9941, 0.4839, 0.9645], ["O", 0.658, 0.3361, 0.9634], ["O", 0.3314, 0.1601, 0.9614], ["Ho", 0.835, 0.0229, 0.8039], ["O", 0.3982, 0.1747, 0.6997], ["O", 0.1653, 0.3234, 0.9626], ["O", 0.7177, 0.8327, 0.7096], ["O", 0.5521, 0.2216, 0.8372], ["Ho", 0.3973, 0.0886, 0.7447], ["Ho", 0.2587, 0.5086, 0.6796], ["O", 0.5271, 0.9733, 0.7386], ["Ho", 0.4557, 0.8907, 0.6852], ["Ta", 0.4974, 0.3378, 0.6738], ["O", 0.8396, 0.1766, 0.6446], ["O", 0.7118, 0.0965, 0.6976], ["Ho", 0.6704, 0.6177, 0.9338], ["O", 0.8038, 0.1473, 0.9638], ["O", 0.2432, 0.87, 0.7028], ["Ho", 0.5464, 0.1767, 0.9311], ["Ta", 0.695, 0.2807, 0.8091], ["O", 0.9819, 0.7452, 0.8286], ["Ho", 0.7816, 0.7064, 0.8077], ["Ho", 0.347, 0.8977, 0.876], ["Ho", 0.6911, 0.6584, 0.6789], ["O", 0.0346, 0.0391, 0.7028], ["O", 0.3292, 0.1827, 0.7798], ["O", 0.3202, 0.7126, 0.9008], ["O", 0.3407, 0.0896, 0.9024], ["O", 0.0108, 0.0048, 0.6441], ["O", 0.946, 0.0237, 0.8995], ["O", 0.5055, 0.8339, 0.8485], ["Ho", 0.5395, 0.7235, 0.7462], ["O", 0.5704, 0.0096, 0.902], ["O", 0.4923, 0.9981, 0.9626], ["Ho", 0.2036, 0.6976, 0.7407], ["O", 0.6967, 0.4589, 0.798], ["O", 0.6292, 0.2514, 0.7615], ["Ho", 0.0337, 0.6798, 0.6762], ["O", 0.5385, 0.3881, 0.9087], ["Ho", 0.4566, 0.864, 0.8024], ["Ho", 0.1192, 0.6101, 0.9299], ["O", 0.5284, 0.4984, 0.6438], ["O", 0.5955, 0.7272, 0.9012], ["O", 0.6194, 0.5766, 0.758], ["Ta", 0.725, 0.139, 0.7404], ["O", 0.1664, 0.8483, 0.6445], ["O", 0.2707, 0.8469, 0.8286], ["O", 0.8481, 0.6724, 0.6463], ["O", 0.1701, 0.341, 0.6462], ["Ho", 0.852, 0.0175, 0.6731], ["O", 0.01, 0.0168, 0.9624], ["O", 0.4989, 0.0055, 0.6453], ["O", 0.1883, 0.5276, 0.8439], ["O", 0.3447, 0.6738, 0.7739], ["O", 0.09, 0.5425, 0.701], ["O", 0.9823, 0.4945, 0.6455], ["Ho", 0.0753, 0.6109, 0.816], ["O", 0.4423, 0.4579, 0.6943], ["O", 0.2715, 0.3625, 0.8874], ["O", 0.1641, 0.814, 0.9627], ["Ho", 0.8145, 0.3235, 0.6754], ["O", 0.315, 0.6595, 0.9618], ["Ho", 0.4024, 0.6053, 0.8667], ["Ho", 0.1922, 0.0263, 0.6743], ["O", 0.3484, 0.1947, 0.6439], ["O", 0.1921, 0.08, 0.8458], ["Ho", 0.9113, 0.8961, 0.736], ["Ho", 0.4994, 0.8239, 0.9358], ["Ho", 0.0074, 0.9025, 0.8672], ["O", 0.6591, 0.8042, 0.9622], ["O", 0.0135, 0.3779, 0.907], ["Ho", 0.4702, 0.4075, 0.7906], ["O", 0.8911, 0.6998, 0.7121], ["O", 0.8545, 0.0809, 0.7535], ["O", 0.8811, 0.3827, 0.8236], ["O", 0.8022, 0.8493, 0.8428], ["Ho", 0.9702, 0.1879, 0.936], ["Ho", 0.3982, 0.2696, 0.8666], ["Ho", 0.1755, 0.9662, 0.804], ["O", 0.8371, 0.3316, 0.7259], ["Ho", 0.1453, 0.9605, 0.9353], ["O", 0.4923, 0.5002, 0.9635], ["Ho", 0.7907, 0.4995, 0.7442], ["Ho", 0.0561, 0.3216, 0.8655], ["O", 0.9995, 0.599, 0.7684], ["O", 0.4628, 0.4662, 0.8353], ["O", 0.1, 0.8051, 0.8983], ["O", 0.6826, 0.8312, 0.6473], ["O", 0.649, 0.8226, 0.7893], ["O", 0.6473, 0.3213, 0.6446]]}, "definitions": "The barrier for holes is the channel's valence edge less the insulator's, and that for electrons is the insulator's conduction edge less the channel's. By our own rule, the glass's valence edge passes over one filled level for every 20 anions, which in oxides usually puts it 0.2 to 0.7 eV under the highest, and with nitrogen can put it further. Its conduction edge passes over up to as many empty levels that are spread over fewer than ten atoms.", "notes_on_the_results": {"caveats": ["Half or more of this design's stacks partly crystallised, so its mean barriers aren't those of a wholly amorphous insulator."]}, "run_times": ["r²SCAN and HSE06 on the channel's crystal in our DFT code (8 atoms): 8 s on 16 vCPUs (Intel Xeon).", "melt, quench and vibrations of the glass with PET-MAD, 6 runs (99 atoms): 1,406 to 3,308 s each on 4 vCPUs (AMD EPYC).", "r²SCAN relaxation of the glass in our DFT code, 6 runs (99 atoms): 141 to 922 s each on 16 vCPUs (Intel Xeon).", "levels of the glass in our DFT code, once with HSE06 and twice with dielectric-dependent PBE0, 6 runs (99 atoms): 280 to 731 s each on 16 vCPUs (Intel Xeon).", "melt and quench of the insulator on the channel with PET-MAD, 10 runs (268 atoms): 1,017 to 1,616 s each on 16 vCPUs (AMD EPYC).", "r²SCAN relaxation of the stack in our DFT code, 10 runs (364 atoms): 247 to 545 s each on 16 vCPUs (Intel Xeon)."]}